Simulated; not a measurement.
{"formula": "Mg3Au4Al2", "space_group": "C2/m", "property": "optical response and colour of a metal", "method": {"name": "r²SCAN", "program": "dft", "known_error": "In our tests on 21 metals, its reflectance near 633 nm missed the measured one by 4 percentage points in the median, but by 19 to 28 in copper, TiN and AuAl₂, and in an earlier test by 38 in VN."}, "notes": ["The spectrum is that of independent particles, without local fields or spin–orbit coupling. The free electrons' damping isn't calculated, but taken as 0.1 eV. The transitions between bands are smeared by 0.1 eV, and their lifetimes, which would smooth peaks and dips, are left out.", "A reflectance is a flat surface's at normal incidence, and the colour is that of its mirror reflection in daylight. They and ε are means over polarisations. The film is free-standing and has that mean ε, and the sunlight is AM1.5G. The sphere is far smaller than the wavelength, and a value for a range is a mean over photon energy. The dip is the lowest clear local minimum from 390 to 750 nm, and its place is only rough.", "r²SCAN puts the filled d bands of Au too high, so any transitions from them begin too low, in a true metal by some tenths of an eV.", "The lowest plasmon is taken as the first energy at which ε₁ rises through zero with an ε₂ under 2, or under 5 if that zero is sharp."], "values": {"unscreened_plasma_energy_of_free_electrons_eV": 7.08, "polarisation_of_plasmon_and_onset": "none, as they are those of the mean ε", "lowest_plasmon_eV": null, "interband_onset_eV": null, "reflectance_percent": {"450 nm": 74, "550 nm": 70, "633 nm": 69, "650 nm": 69}, "permittivity_at_633_nm": {"ε1": -14, "ε2": 21}, "dip_in_reflectance": {"wavelength_nm": 520, "reflectance_percent": 68}, "interband_ε2": {"0.5 eV": 53, "0.75 eV": 43, "1 eV": 52, "1.25 eV": 30, "1.5 eV": 20, "2 eV": 20, "3 eV": 7.7, "5 eV": 2.9}, "plasmonic_quality_−ε1/ε2_at_633_nm": 0.69, "colour_CIELAB": {"L*": 87, "a*": 2, "b*": -2, "C*": 2}, "sunlight_absorbed_by_an_opaque_piece_percent": 24, "daylight_through_a_10_nm_film_percent": 22, "width_of_hyperbolic_range_eV": 0.0, "absorption_of_a_small_sphere_in_water_um2_per_um3": {"400 to 700 nm": 14, "700 to 1350 nm": 3.1}, "mean_interband_ε2_from_800_to_2500_nm": 39}, "structure": {"cell": {"a": 7.849, "b": 4.549, "c": 9.46, "beta": 106.64}, "sites": [["Mg", "2a", 0, 0, 0], ["Mg", "4i", 0.4045, 0, 0.2125], ["Au", "4i", 0.1093, 0, 0.3248], ["Au", "4i", 0.2986, 0, 0.8952], ["Al", "4i", 0.199, 0, 0.6012]], "relaxed_in": "r²SCAN", "starting_structure": "a calculated one from the Alexandria database"}, "ground_state": {"method": "r²SCAN", "program": "dft", "energy_above_hull_meV_per_atom": 47, "magnetic_order": "none"}, "notes_on_the_results": {"notes": ["The mean ε₁ first rises through zero at 8.85 eV, but with an ε₂ of 2.1 that is too damped to count as a plasmon. With such a loss a zero counts only if its width is under a fifth of its energy, and this one's width is more than that energy. The mean ε has no plasmon up to 20 eV.", "The mean ε₂ of the transitions between bands is already over 1 at 0.3 eV, the lowest energy that is looked at, so no onset is given.", "At 633 nm, depending on the polarisation, the reflectance runs from 65 to 75%, a contrast of 10 points.", "Between 0.5 and 5 eV, a small sphere of it in water absorbs with its most prominent peak at 4.73 eV, where its cross-section for each volume is 172 μm² per μm³ and ε is −3.1 + 2.3i for the polarisation that absorbs most. The sphere's plasmon needs ε₁ near −3.5 and a small ε₂.", "From 7.91 eV to 8 eV, the highest that is looked at, ε₁ is negative for one polarisation and positive for another. But to count as hyperbolic it has to be larger in size than ε₂ in both, and no such range is 0.05 eV wide. Within that stretch it comes nearest at 7.99 eV, where ε is −0.27 + 2.2i along b and 0.07 + 2.2i perpendicular to the ab plane."]}, "run_times": {"this_property": ["r²SCAN single point with independent-particle optics (9 atoms, 400 k-points, 100-point k-mesh for the optics, 106 bands, k·p interpolation between the k-points): 2.5 min on 4 vCPUs (AMD EPYC)."]}}